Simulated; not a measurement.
{"formula": "ZnGa2Te2S2", "space_group": "P1", "property": "refractive index and optical absorption", "method": {"name": "r²SCAN+rVV10 by independent particles, moved to HSE06's gap, without excitons, local fields, phonons or spin–orbit coupling", "program": "dft", "known_error": "In our tests on 54 crystals with direct gaps over 1.2 eV, it missed the refractive index measured below the gap by 3% on average, while Abbe numbers were about a quarter too high, and absorption near the edge was often only half the measured."}, "notes": ["If p, d or f levels of Te form a band edge, spin–orbit coupling mixes them, which can shrink the spread between polarisations.", "The onsets share the error of HSE06's gap. In our tests on 150 semiconductors to which it gave 1 to 4 eV, HSE06 missed the measured gap by 0.3 eV on average, and was up to about 1 eV too narrow in ionic ones.", "The remaining notes are on the crystal's structure and ground state.", "The gap in r²SCAN+rVV10 is typically 20 to 30% too narrow, by our tests."], "caution": "Some of these results are doubtful; see the notes after them.", "values": {"refractive_index_at_long_wavelengths": 2.71, "electronic_permittivity": 7.33, "refractive_index_at_589_nm": 2.98, "refractive_index_at_589_nm_by_polarisation": {"at 8° from a": 2.87, "at 39° from b": 2.94, "at 32° from c": 3.13}, "birefringence_at_long_wavelengths": 0.143, "birefringence_at_589_nm": 0.254, "abbe_number": null, "onset_of_direct_absorption_at_1_per_μm_eV": 2.52, "onset_above_band_gap_eV": 0.13, "onset_of_direct_absorption_at_10_per_μm_eV": 2.98, "direct_absorption_at_589_nm_per_μm": 0, "efficiency_of_an_ideal_solar_cell_0.5_μm_thick_by_direct_absorption_percent": 12.2}, "structure": {"cell": {"a": 5.531, "b": 5.727, "c": 6.741, "alpha": 113.03, "beta": 113.61, "gamma": 90.2}, "sites": [["Zn", "1a", 0, 0, 0], ["Ga", "1a", 0.2795, 0.7742, 0.4919], ["Ga", "1a", 0.4944, 0.5486, 0.9857], ["Te", "1a", 0.092, 0.1563, 0.7146], ["Te", "1a", 0.864, 0.3994, 0.2704], ["S", "1a", 0.3802, 0.8897, 0.2371], ["S", "1a", 0.6279, 0.6567, 0.7453]], "relaxed_in": "r²SCAN+rVV10", "starting_structure": "a calculated one from the Open Quantum Materials Database"}, "ground_state": {"method": "r²SCAN+rVV10", "program": "dft", "energy_above_hull_meV_per_atom": 38, "magnetic_order": "none"}, "notes_on_the_results": {"notes": ["Every transition is moved up by 0.46 eV, which makes the least direct gap 2.39 eV, as in HSE06. That is also its band gap.", "The transition across r²SCAN+rVV10's least direct gap, at Γ, is allowed: its Kane energy 2|p|²/m is 3.51 eV, as a mean over polarisations.", "Some polarisation reaches 1 per μm at 2.40 eV, and at 2.78 eV all of them do, a spread of 0.37 eV. The first polarisation lies at 29° from c and the last at 31° from b, 76° apart.", "Up to 9 eV, the mean ε₂, smoothed, has a peak of 12 at 5.7 eV.", "The mean index rises by 0.3160 from 656 to 486 nm, for an Abbe number of 6.3, which doesn't count, since the crystal absorbs at or near those wavelengths.", "Sunlight (AM1.5G) offers 7.7 mA/cm² above the band gap of 2.39 eV, of which a film 500 nm thick on a mirror, with no reflection at its front, absorbs 6.4. With only the radiative loss of a perfect absorber with that gap, a film's efficiency would be 12.2%.", "Spin–orbit coupling, which is left out, narrows the least direct gap by 0.10 eV, and may move the onsets by as much."]}, "run_times": {"this_property": ["HSE06 single point with band energies (7 atoms, 4×4×4 k-mesh, bands at 4 k-points): 34 s on 16 vCPUs (AMD EPYC).", "r²SCAN+rVV10 single point with independent-particle optics, 2 runs (7 atoms, 100 k-points): 46 s (1 k-point for the optics, 13 empty bands) and 4.8 min (33 empty bands) on 4 vCPUs (AMD EPYC).", "Together these used 31 vCPU-minutes."]}}